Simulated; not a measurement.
{"formula": "TeO2", "space_group": "P4_12_12", "property": "a dopant's or impurity's charge states, levels and formation energy", "of": {"defect": "interstitial W"}, "series": ["Guests between the atoms in TeO2 (P4_12_12)", "W between the atoms in different crystals"], "results": {"r²SCAN": {"method": {"name": "r²SCAN supercell at one k-point, searched from several starting structures in PBEsol, corrected for its size, and set against HSE06's band edges", "program": "VASP 6.6.1 for the supercells and the alignment of the band edges, and our DFT code for the host's permittivities, gap in HSE06 and competing phases, with our own scripts for the search, the relaxations and the size correction", "known_error": "As it's run here, against 10 measured levels of interstitials (all in Si or Ge), this method was 0.08 eV off on average, or 7% of the gap (18% at worst), where guessing mid-gap is 27% off. Any that it didn't find in the gap (2) count as at its edge. That passed our mark. As it's run here, against 33 measured levels of 4d and 5d metals on a site (21 in Si or Ge), this method was 0.18 eV off on average, or 14% of the gap (35% at worst), and mostly too high, where guessing mid-gap is 26% off. Any that it didn't find in the gap (5) count as at its edge. That passed our mark. The tests of the method as it's run here weren't blind: the calculation, and our rules for which values count, were refined after results on those cases had been seen, though nothing was fitted to them. Formation energies were checked only for 8 interstitial 3d metals in Si, and were 0.43 eV (16%) from measured ones on average, and mostly too low.", "formation_energies": "They are VASP's, and aren't shifted to our DFT code's, since no repeat in that code gave one. Only one of the host's elements is set by our DFT code's formation energy of the host. VASP's PAW files here are lighter, and on 247 binary compounds such files' formation energies differed from our DFT code's by 2% on average, but by up to 0.6 eV an ion in oxides."}, "values": {"stable_charges": null, "transition_levels": null, "formation_energy_with_fermi_level_at_valence_band_top_eV": null, "formation_energy_with_fermi_level_in_mid_gap_eV": null}}, "HSE06": {"method": {"name": "HSE06 supercell at one k-point, with the atoms relaxed from where r²SCAN left them after a search in PBEsol, and corrected for its size", "program": "Our DFT code, after the semilocal runs in VASP 6.6.1, with our own scripts for the search, the relaxations and the size correction", "known_error": "As it's run here, against 9 measured levels of interstitials (all in Si or Ge), this method was 0.13 eV off on average, or 12% of the gap (28% at worst), where guessing mid-gap is 26% off. Any that it didn't find in the gap (2) count as at its edge. That missed our pass mark, since it lacked over a fifth of the levels. It gave no value for 1 more. As it's run here, against 33 measured levels of 4d and 5d metals on a site (21 in Si or Ge), this method was 0.12 eV off on average, or 10% of the gap (32% at worst), and mostly too high, where guessing mid-gap is 26% off. Any that it didn't find in the gap (6) count as at its edge. That passed our mark. The tests of the method as it's run here weren't blind: the calculation, and our rules for which values count, were refined after results on those cases had been seen, though nothing was fitted to them."}, "values": {"stable_charges": null, "transition_levels": null}}, "DD-RSH-CAM": {"method": {"name": "DD-RSH-CAM supercell at one k-point, with the atoms relaxed from where r²SCAN left them after a search in PBEsol, and corrected for its size", "program": "Our DFT code, after the semilocal runs in VASP 6.6.1, with our own scripts for the search, the relaxations and the size correction", "known_error": "As it's run here, against 9 measured levels of interstitials (all in Si or Ge), this method was 0.23 eV off on average, or 20% of the gap (54% at worst), and mostly too high, where guessing mid-gap is 26% off. Any that it didn't find in the gap (2) count as at its edge. That missed our pass mark, since it lacked over a fifth of the levels. It gave no value for 1 more. As it's run here, against 31 measured levels of 4d and 5d metals on a site (21 in Si or Ge), this method was 0.17 eV off on average, or 13% of the gap (32% at worst), and mostly too high, where guessing mid-gap is 25% off. Any that it didn't find in the gap (6) count as at its edge. That passed our mark. It gave no value for 2 more. The tests of the method as it's run here weren't blind: the calculation, and our rules for which values count, were refined after results on those cases had been seen, though nothing was fitted to them."}, "values": {"stable_charges": null, "transition_levels": null}}}, "explaining_quantities": {"about": "These are for the first supercell, and the charges that came out stable, except those whose energy is only an estimate. Each functional relaxes from the last one's structure, and stops once it's predicted to gain under 8 meV more (16 in r²SCAN, after its first step), so distances may be a few hundredths of an Å off its own minimum, or still the last one's. One k-point can split bonds that should be equal, by as much as 6% for a soft centre in a narrow gap, and so a splitting of that size doesn't show a real distortion. A guest's move off its site may be false too. Orbitals are Kohn–Sham ones at the supercell's one k-point, which misses the band edges, and count from that functional's own valence-band top with no correction for the cell's charge, so they aren't transition levels. The nearest atoms needn't all be bonded.", "host_band_edges_on_r²SCAN's_structure_with_the_mean_potentials_aligned": {"r²SCAN": {"valence_band_top_eV": 0.0, "conduction_band_bottom_eV": 3.41}, "HSE06": {"valence_band_top_eV": -0.56, "conduction_band_bottom_eV": 3.61}}, "r²SCAN": {"moments_and_shares": "within VASP's atomic spheres", "by_charge": {"+5": {"is_settled": false, "nearest_atoms_Å": {"O": [1.78, 1.8, 1.8, 1.8]}, "largest_move_of_a_host_atom_Å": 1.44, "the_cell's_moment_μB": 1, "moment_on_the_guest_μB": 0.01, "highest_filled_orbital": {"eV": 0.95, "percent_on_the_guest": 4}, "lowest_empty_orbital": {"eV": 1.92, "percent_on_the_guest": 7}}, "+4": {"is_settled": false, "nearest_atoms_Å": {"O": [1.77, 1.78, 1.88, 1.9]}, "largest_move_of_a_host_atom_Å": 1.38, "the_cell's_moment_μB": 0, "highest_filled_orbital": {"eV": 0.69, "percent_on_the_guest": 11}, "lowest_empty_orbital": {"eV": 2.96, "percent_on_the_guest": 35}}, "+3": {"is_settled": false, "nearest_atoms_Å": {"O": [1.8, 1.86, 1.91, 2.04]}, "the_cell's_moment_μB": 1, "moment_on_the_guest_μB": 0.68, "highest_filled_orbital": {"eV": 1.87, "percent_on_the_guest": 60}, "lowest_empty_orbital": {"eV": 2.86, "percent_on_the_guest": 46}}, "0": {"is_settled": false, "nearest_atoms_Å": {"O": [1.82, 1.92, 2.0]}, "largest_move_of_a_host_atom_Å": 1.06, "the_cell's_moment_μB": 0, "highest_filled_orbital": {"eV": 1.21, "percent_on_the_guest": 6}, "lowest_empty_orbital": {"eV": 3.18, "percent_on_the_guest": 29}}}}, "HSE06": {"moments_and_shares": "Hirshfeld's and Voronoi's, in our DFT code", "by_charge": {"+5": {"is_settled": false, "nearest_atoms_Å": {"O": [1.77, 1.78, 1.78, 1.79]}, "largest_move_of_a_host_atom_Å": 1.47, "the_cell's_moment_μB": 1, "moment_on_the_guest_μB": 0.05, "highest_filled_orbital": {"eV": 1.07, "percent_on_the_guest": 3}, "lowest_empty_orbital": {"eV": 2.74, "percent_on_the_guest": 5}}, "+4": {"is_settled": false, "nearest_atoms_Å": {"O": [1.75, 1.77, 1.85, 1.88]}, "largest_move_of_a_host_atom_Å": 1.4, "the_cell's_moment_μB": 0, "highest_filled_orbital": {"eV": 0.74, "percent_on_the_guest": 8}, "lowest_empty_orbital": {"eV": 3.81, "percent_on_the_guest": 18}}, "+3": {"is_settled": false, "nearest_atoms_Å": {"O": [1.79, 1.89, 2.03]}, "largest_move_of_a_host_atom_Å": 1.31, "the_cell's_moment_μB": 1, "moment_on_the_guest_μB": 0.67, "highest_filled_orbital": {"eV": 1.87, "percent_on_the_guest": 48}, "lowest_empty_orbital": {"eV": 3.75, "percent_on_the_guest": 28}}, "0": {"is_settled": false, "nearest_atoms_Å": {"O": [1.8, 1.83, 1.9, 1.97]}, "largest_move_of_a_host_atom_Å": 1.05, "the_cell's_moment_μB": 0, "highest_filled_orbital": {"eV": 1.34, "percent_on_the_guest": 5}, "lowest_empty_orbital": {"eV": 4.01, "percent_on_the_guest": 16}}}}, "DD-RSH-CAM": {"moments_and_shares": "Hirshfeld's and Voronoi's, in our DFT code", "by_charge": {"+5": {"is_settled": false, "nearest_atoms_Å": {"O": [1.75, 1.75, 1.77, 1.79]}, "largest_move_of_a_host_atom_Å": 1.51, "the_cell's_moment_μB": 1, "moment_on_the_guest_μB": 0.03, "highest_filled_orbital": {"eV": 1.14, "percent_on_the_guest": 3}, "lowest_empty_orbital": {"eV": 3.62, "percent_on_the_guest": 4}}, "+4": {"is_settled": false, "nearest_atoms_Å": {"O": [1.73, 1.77, 1.83, 1.88]}, "largest_move_of_a_host_atom_Å": 1.44, "the_cell's_moment_μB": 0, "highest_filled_orbital": {"eV": 0.72, "percent_on_the_guest": 9}, "lowest_empty_orbital": {"eV": 4.56}}, "+3": {"is_settled": false, "nearest_atoms_Å": {"O": [1.8, 1.82, 1.86, 2.03]}, "the_cell's_moment_μB": 1, "moment_on_the_guest_μB": 0.72, "highest_filled_orbital": {"eV": 1.52, "percent_on_the_guest": 50}, "lowest_empty_orbital": {"eV": 4.39, "percent_on_the_guest": 34}}, "0": {"is_settled": false, "nearest_atoms_Å": {"O": [1.78, 1.81, 1.88, 1.96]}, "largest_move_of_a_host_atom_Å": 1.04, "the_cell's_moment_μB": 0, "highest_filled_orbital": {"eV": 1.39, "percent_on_the_guest": 5}, "lowest_empty_orbital": {"eV": 4.72, "percent_on_the_guest": 24}}}}}, "structure": {"host": {"relaxed_in": "r²SCAN", "relaxed_by": "our DFT code", "cell": {"a": 4.844, "c": 7.703}, "sites": [["Te", "4a", 0.0299, 0.0299, 0], ["O", "8b", 0.1388, 0.2619, 0.1841]], "starting_structure": "a measured one from the Crystallography Open Database"}, "defect_in_r²SCAN": {"supercell_vectors_Å": [[-9.689, 0.0, 0.0], [0.0, -9.689, 0.0], [-4.844, -4.844, 7.703]], "the_16_nearest_atoms_from_the_guest_by_charge_Å": {"+5, not settled": [["O", -0.83, 0.75, 1.39], ["O", 0.38, -1.7, 0.42], ["O", 1.5, 0.99, -0.16], ["O", -0.6, 0.27, -1.68], ["Te", -2.79, -0.72, -0.6], ["O", -2.9, 1.23, -0.78], ["Te", 0.66, 2.39, 2.16], ["Te", 0.65, 2.25, -2.43], ["O", -0.05, 3.32, 0.68], ["Te", 3.37, -0.41, 0.22], ["O", 1.92, -1.19, 2.56], ["O", 2.3, -1.57, -2.33], ["Te", 0.69, -2.88, 2.24], ["Te", 0.9, -3.09, -1.89], ["O", 1.31, 0.87, -3.49], ["O", -2.63, -1.32, -2.47]], "+4, not settled": [["O", -0.72, 0.76, 1.43], ["O", 0.51, -1.64, 0.46], ["O", 1.48, 1.1, -0.33], ["O", -0.4, 0.39, -1.81], ["Te", -2.64, -0.69, -0.48], ["O", -2.76, 1.26, -0.73], ["Te", 0.76, 2.17, -2.28], ["Te", 0.78, 2.41, 2.19], ["Te", 3.42, -0.28, 0.23], ["O", 0.07, 3.37, 0.73], ["O", 2.01, -1.16, 2.64], ["O", -2.45, -1.28, -2.37], ["Te", 0.99, -3.05, -1.84], ["O", 2.45, -1.55, -2.29], ["Te", 0.8, -2.85, 2.34], ["O", -2.93, -1.07, 2.34]], "+3, not settled": [["O", 0.42, -1.63, 0.64], ["O", -0.63, 0.97, 1.45], ["O", -0.37, 0.52, -1.8], ["O", 1.54, 1.27, -0.44], ["Te", -2.56, -0.59, -0.44], ["Te", 0.83, 2.2, -2.1], ["O", -2.77, 1.36, -0.66], ["Te", 0.74, 2.41, 2.17], ["Te", 3.4, -0.19, 0.24], ["O", 1.98, -1.09, 2.65], ["O", -2.44, -1.18, -2.34], ["O", 0.13, 3.51, 0.74], ["Te", 0.96, -2.97, -1.79], ["O", 2.45, -1.49, -2.28], ["Te", 0.77, -2.79, 2.34], ["O", 1.58, 1.09, -3.43]], "0, not settled": [["O", -0.86, 1.61, 0.02], ["O", 1.65, -0.77, -0.29], ["O", -0.23, -0.46, 1.85], ["O", -0.77, -0.94, -1.58], ["Te", -2.04, -1.69, -0.26], ["Te", 1.19, 0.97, 2.23], ["Te", 0.75, 1.34, -2.49], ["O", -0.21, -2.93, 0.35], ["O", -3.16, 0.01, -0.58], ["O", 1.7, -2.26, 2.39], ["O", -0.32, 1.7, 3.31], ["Te", 3.41, -1.69, -0.03], ["Te", -1.76, 3.45, -0.2], ["O", -2.29, 1.66, -2.69], ["O", 1.14, -0.03, -3.76], ["O", 3.81, -0.37, 1.29]]}}}, "notes": {"on all the methods": ["Charges from +6 to −2 were calculated, in a supercell of 48 atoms whose images lie 9.7 Å apart. There, at one mean-value k-point, away from Γ, VASP relaxed 38 defect structures with PBEsol, and then, with r²SCAN, the best at each charge that the defect held. A relaxation stops, often at its first step in the second functional, once it is predicted to gain under 4 meV more in the first or 8 meV in the second (16 after its first step), and that gain is counted. One that runs out of steps may have up to 50 meV left. The size correction (after Kumagai and Oba) uses a static permittivity of 19 to 24 by axis.", "Only its likeliest places were calculated, so a lower one may have been missed.", "A guest that takes a host atom's site, and leaves that atom between the others, can count as this defect too, but the search often misses such forms. The values aren't compared with those of the two as separate defects, which may cost less.", "Only the nearest neighbours are listed, so longer bonds may be left out.", "Every value leaves out spin–orbit coupling, which in r²SCAN narrows the host's gap by 0.09 eV (3%). It is strong in the 5d shell of W, so any level or spin that involves that shell is less sure.", "The host was relaxed with its symmetry kept. On a coarser k-mesh that both codes took, VASP's gap with the supercell's PAW files differs from our DFT code's in HSE06 by +0.014 eV (+0.3%), and in DD-RSH-CAM by −0.061 eV (−1.2%). The conduction-band bottom is set by our DFT code's gap, so depths below it from VASP's cells would change by as much against VASP's own.", "DD-RSH-CAM's share of exact exchange comes from the electronic permittivity in r²SCAN, and wasn't made self-consistent. Fitted to the screening in the random-phase approximation on r²SCAN's bands, its inverse range is 1.34 Å⁻¹.", "The search can miss a lower structure. In the quickest 59 settled defects of a random sample, twelve further random starting structures at each charge that they held lowered the least energy at some Fermi level by over 0.1 eV in 8, in r²SCAN's first supercell, and by up to 1.3 eV (26% of that gap). This record's search had no such random structures.", "To scale any error here, 0.1 eV is 2.4% of this crystal's gap in HSE06. The tests and other runs of ours that the methods' notes cite mostly used earlier builds of the programs."], "on r²SCAN": ["The band edges are HSE06's, by our DFT code, 4.2 eV apart, with the top placed by VASP. Aligned by the mean electrostatic potential, HSE06's valence-band top lies 0.56 eV below r²SCAN's, and its conduction-band bottom 0.20 eV above r²SCAN's, whose gap is 3.41 eV with the supercell's settings. Unless it is said below, a deep level stays put while those edges move, so its depth changes by that edge's shift.", "The defect's levels aren't settled, since at a charge of +6, +2, +1, 0, −1 and −2 a rearrangement reached the far half of the cell. Started from the same rearrangement, the perfect supercell gains nothing that matters in PBEsol, so the rearrangement is the defect's own, and reaches too far for this cell.", "The study goes on without counting those runs of the defect, so none of the numbers below is settled. That leaves no calculated state at a charge of +2, −1 and −2, though one there may be stable. It may lie far lower, so any formation energy below may be far too high, and any charge beyond those that were calculated is a guess. Whatever that state's energy, the charges +3 and +1 cross 2.96 eV above the valence-band top and 1.20 eV below the conduction-band bottom. The charge of 0 may not be stable at all, since the state at a charge of +2 may lie lower.", "At a charge of +4, it has 4 O at 1.77 to 1.90 Å, and one Te atom has moved 1.4 Å away from it. At a charge of +3, with one unpaired electron and 74% of the atoms' spin on one W, it has 4 O at 1.80 to 2.04 Å, and one Te atom has moved 1.3 Å away from it. At a charge of +5, with one unpaired electron and 47% of the atoms' spin on one Te, it has 4 O at 1.80 Å, and one Te atom has moved 1.4 Å away from it. At a charge of 0, it has 4 O at 1.82 to 2.00 Å, and 3 O atoms have moved 1.0 to 1.1 Å off their sites.", "Where the energy is below zero, the defect would form until it had moved the Fermi level.", "Its luminescence isn't settled, since its levels aren't, so these numbers are only for information. The atoms then move, by 3.8 amu^½ Å in mass-weighted distance, and give 1.32 eV to phonons, so the emission peaks at 1.30 eV. Of that relaxation, 0.63 eV is the correction for the cell's size, mostly for the ions' polarisation beyond it. The motion and its forces are only those within the cell. By the forces that set off that motion, the phonons' mean energy is 66 meV, and so the Huang–Rhys factor is 20. That makes the band 0.70 eV wide at half its height in the cold, and 0.75 eV at 300 K. The two states' parabolas cross 0.32 eV up, which is the classical barrier to capture without light. Any error in HSE06's gap passes into these energies.", "At a charge of +6, +4, +2, +1, 0 and −2 at least one starting structure didn't settle, or moved atoms too far out for this cell, and is left out. Where W has a partly filled d or f shell, its levels are less sure, since r²SCAN misplaces such a shell. At a charge of +5 the correction for the cell's size is 2.4 eV. It takes the charge as a point, and hasn't been tested here at so high a charge, so what rests on that state is less sure than usual.", "These further numbers aren't settled. States at a charge of +6, +2, +1, 0, −1 and −2 aren't counted, since a rearrangement reached the far half of the cell. If they are counted, then by r²SCAN's own states, at +6, +5, +4, +3, +2, +1, 0, −1 and −2, (+6/+4) lies 1.63 eV above the valence-band top, the metastable (+3/+2) lies 1.80 eV above the valence-band top, (+4/+2) lies 1.95 eV below the conduction-band bottom, (+2/0) lies 1.33 eV below the conduction-band bottom, (0/−2) lies 0.91 eV below the conduction-band bottom, the uncounted state at a charge of +1 misses being stable by 0.51 eV and the uncounted state at a charge of −1 misses being stable by 0.83 eV.", "The chemical potentials rest on energies at 0 K in r²SCAN, by our DFT code, of the elements, the host and any competing phases, each relaxed within its symmetry and searched for lower magnetic states in small cells. Those phases were picked from lists of known and predicted crystals by earlier calculations and learned potentials' estimates, so one may have been missed. Unmeasured cells that seem to be only the host with a little of the guest weren't counted."], "on HSE06": ["The defect's levels aren't settled, since at a charge of +6, +2, +1, 0, −1 and −2 a rearrangement reached the far half of the cell. Started from the same rearrangement, the perfect supercell gains nothing that matters in PBEsol, so the rearrangement is the defect's own, and reaches too far for this cell. The study goes on without counting those runs of the defect, so none of the numbers below is settled. That leaves no calculated state at a charge of +2, −1 and −2, though one there may be stable. It may lie far lower, so any formation energy below may be far too high, and any charge beyond those that were calculated is a guess.", "Our DFT code then relaxed the perfect cell and twelve of the defect's structures in HSE06, on the same lattice. The perfect cell's atoms moved by up to 0.02 Å, which gained 0.09 eV, and the defect's structures were given the same moves beforehand. The valence-band top and the gap of 4.20 eV are HSE06's by our DFT code for the crystal's own cell, whose atoms were relaxed likewise, but on a k-mesh and with its symmetry kept. That widened the gap by 0.03 eV.", "At each structure's end our DFT code searched for a lower electronic state, with the net spin free. The atoms were held in that search, so it can miss a state that is lower only once they have moved. For the states that count it found none more than 0.03 eV lower.", "Whatever that state's energy, the charges +3 and +1 cross 2.92 eV above the valence-band top and 1.28 eV below the conduction-band bottom. The charge of 0 may not be stable at all, since the state at a charge of +2 may lie lower.", "At a charge of +4, it has 4 O at 1.75 to 1.88 Å, and one Te atom has moved 1.4 Å away from it. At a charge of +5, with one unpaired electron and 50% of the atoms' spin on one Te, it has 4 O at 1.78 Å, and one Te atom has moved 1.5 Å away from it. At a charge of +3, with one unpaired electron and 67% of the atoms' spin on one W, it has 4 O at 1.79 to 2.03 Å, and one Te atom has moved 1.3 Å away from it. At a charge of 0, it has 4 O at 1.80 to 1.97 Å, and 3 O atoms have moved 1.0 Å off their sites.", "The defect's own relaxation in HSE06 gained 0.17 eV at +6, 0.08 eV at +5, 0.05 eV at +4, 0.04 eV at +3, 0.07 eV at +1 and 0.06 eV at 0.", "Its luminescence isn't settled, since its levels aren't, so these numbers are only for information. Of that relaxation, 0.59 eV is the correction for the cell's size, mostly for the ions' polarisation beyond it. The motion and its forces are only those within the cell. By the forces that set off that motion, the phonons' mean energy is 66 meV, and so the Huang–Rhys factor is 21. That makes the band 0.70 eV wide at half its height in the cold, and 0.76 eV at 300 K. The two states' parabolas cross 0.25 eV up, which is the classical barrier to capture without light. Any error in HSE06's gap passes into these energies.", "At a charge of +6, +4, +2, +1, 0 and −2 at least one starting structure didn't settle, or moved atoms too far out for this cell, and is left out. Where W has a partly filled d or f shell, its levels are less sure, since its starting structures and spins come from semilocal functionals, and a hybrid too can misplace such a shell. At a charge of +5 the correction for the cell's size is 0.9 eV. It takes the charge as a point, and hasn't been tested here at so high a charge, so what rests on that state is less sure than usual.", "These further numbers aren't settled. States at a charge of +6, +2, +1, 0, −1 and −2 aren't counted, since a rearrangement reached the far half of the cell before the hybrid's own relaxation."], "on DD-RSH-CAM": ["The defect's levels aren't settled, since at a charge of +6, +2, +1, 0, −1 and −2 a rearrangement reached the far half of the cell. Started from the same rearrangement, the perfect supercell gains nothing that matters in PBEsol, so the rearrangement is the defect's own, and reaches too far for this cell. The study goes on without counting those runs of the defect, so none of the numbers below is settled. That leaves no calculated state at a charge of +2, −1 and −2, though one there may be stable. It may lie far lower, so any formation energy below may be far too high, and any charge beyond those that were calculated is a guess.", "Our DFT code then relaxed the perfect cell and twelve of the defect's structures in DD-RSH-CAM, on the same lattice. The perfect cell's atoms moved by up to 0.05 Å, which gained 0.74 eV, and the defect's structures were given the same moves beforehand. The valence-band top and the gap of 4.97 eV are DD-RSH-CAM's by our DFT code for the crystal's own cell, whose atoms were relaxed likewise, but on a k-mesh and with its symmetry kept. That widened the gap by 0.08 eV. DD-RSH-CAM's share of exact exchange falls from 100% at short range to 20% at long range, which is the inverse of the crystal's electronic permittivity, and is half way between at 0.4 Å.", "At each structure's end our DFT code searched for a lower electronic state, with the net spin free. The atoms were held in that search, so it can miss a state that is lower only once they have moved. For the states that count it found none more than 0.03 eV lower.", "Whatever that state's energy, the charges +3 and +1 cross 3.31 eV above the valence-band top and 1.66 eV below the conduction-band bottom. The charge of 0 may not be stable at all, since the state at a charge of +2 may lie lower.", "That puts (+5/+4) 2.86 eV and (+4/+3) 1.54 eV below HSE06's conduction-band bottom.", "At a charge of +4, it has 4 O at 1.73 to 1.88 Å, and one Te atom has moved 1.4 Å away from it. At a charge of +5, with one unpaired electron and 52% of the atoms' spin on one Te, it has 4 O at 1.75 to 1.79 Å, and one Te atom has moved 1.5 Å away from it. At a charge of +3, with one unpaired electron and 72% of the atoms' spin on one W, it has 4 O at 1.80 to 2.03 Å, and one Te atom has moved 1.3 Å away from it. At a charge of 0, it has 4 O at 1.78 to 1.96 Å, and 3 O atoms have moved 0.9 to 1.0 Å off their sites.", "The defect's own relaxation in DD-RSH-CAM gained 0.61 eV at +6, 0.37 eV at +5, 0.27 eV at +4, 0.21 eV at +3, 0.25 eV at +1 and 0.29 eV at 0.", "Its luminescence isn't settled, since its levels aren't, so these numbers are only for information. The atoms then move, by 5.1 amu^½ Å in mass-weighted distance, and give 1.52 eV to phonons, so the emission peaks at 1.23 eV. Of that relaxation, 0.67 eV is the correction for the cell's size, mostly for the ions' polarisation beyond it. The motion and its forces are only those within the cell. By the forces that set off that motion, the phonons' mean energy is 71 meV, and so the Huang–Rhys factor is 21. That makes the band 0.77 eV wide at half its height in the cold, and 0.82 eV at 300 K. The two states' parabolas cross 0.25 eV up, which is the classical barrier to capture without light. Any error in DD-RSH-CAM's gap passes into these energies.", "At a charge of +6, +4, +2, +1, 0 and −2 at least one starting structure didn't settle, or moved atoms too far out for this cell, and is left out. Where W has a partly filled d or f shell, its levels are less sure, since its starting structures and spins come from semilocal functionals, and a hybrid too can misplace such a shell. At a charge of +5 the correction for the cell's size is 0.9 eV. It takes the charge as a point, and hasn't been tested here at so high a charge, so what rests on that state is less sure than usual.", "These further numbers aren't settled. States at a charge of +6, +2, +1, 0, −1 and −2 aren't counted, since a rearrangement reached the far half of the cell before the hybrid's own relaxation. If they are counted, then by DD-RSH-CAM's own states, at +6, +5, +4, +3, +2, +1, 0, −1 and −2, (+6/+4) lies 2.08 eV above the valence-band top, the metastable (+3/+2) lies 2.25 eV above the valence-band top, (+4/+2) lies 2.47 eV below the conduction-band bottom, (+2/0) lies 1.66 eV below the conduction-band bottom, (0/−2) lies 1.42 eV below the conduction-band bottom, the uncounted state at a charge of +1 misses being stable by 0.40 eV and the uncounted state at a charge of −1 misses being stable by 0.63 eV."]}, "run_times": ["HSE06 single point, with a search for lower states, in our DFT code, 2 runs (48 to 49 atoms): 135 to 151 s each on 8 vCPUs (AMD EPYC).", "HSE06 relaxation, with a search for lower states, in our DFT code, 14 runs (48 to 49 atoms): 140 to 1,939 s each on 8 vCPUs (AMD EPYC, Intel Xeon).", "HSE06 band edges of the host in our DFT code (12 atoms): 13 s on 16 vCPUs (AMD EPYC).", "HSE06 relaxation of the host's own cell in our DFT code (12 atoms): 64 s on 8 vCPUs (Intel Xeon).", "HSE06 band edges of the host in our DFT code (12 atoms): 73 s on 8 vCPUs (Intel Xeon).", "DD-RSH-CAM single point, with a search for lower states, in our DFT code, 2 runs (48 to 49 atoms): 201 to 379 s each on 8 vCPUs (AMD EPYC, Intel Xeon).", "DD-RSH-CAM relaxation, with a search for lower states, in our DFT code, 14 runs (48 to 49 atoms): 189 to 4,207 s each on 8 vCPUs (AMD EPYC, Intel Xeon).", "DD-RSH-CAM band edges of the host in our DFT code (12 atoms): 32 s on 16 vCPUs (AMD EPYC).", "DD-RSH-CAM relaxation of the host's own cell in our DFT code (12 atoms): 380 s on 8 vCPUs (Intel Xeon).", "DD-RSH-CAM band edges of the host in our DFT code (12 atoms): 66 s on 8 vCPUs (AMD EPYC)."]}